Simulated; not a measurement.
{"formula": "Tl3La2NdTe6", "space_group": "C2/m", "property": "band gap", "method": {"name": "HSE06, without phonons or spin–orbit coupling, but for the values that name the coupling", "program": "Our DFT code (and our DFT code for the ground state's spin–orbit coupling)", "known_error": "In our tests on six semiconductors with 4f electrons in the core, HSE06's gap was narrower than the measured one, mostly an edge of absorption, by 0.35 eV on average and by up to 0.6."}, "notes": ["Real 4f levels can lie within the gap, and absorb light below it.", "Coordinates of k are in the reciprocal axes of the conventional cell.", "The remaining notes are on the crystal's structure and ground state.", "Nd is calculated as trivalent, with its 4f electrons held in the core, so their moment and levels are left out. Its PAW file is pslibrary's, regenerated with an added f projector that was set by agreement with VASP."], "structure": {"cell": {"a": 7.964, "b": 13.793, "c": 8.476, "beta": 108.25}, "sites": [["Tl", "2a", 0, 0, 0], ["Tl", "4g", 0, 0.3325, 0], ["La", "4h", 0, 0.1665, 0.5], ["Nd", "2d", 0, 0.5, 0.5], ["Te", "4i", 0.2461, 0, 0.7257], ["Te", "8j", 0.2394, 0.3354, 0.7244]], "relaxed_in": "r²SCAN+rVV10", "starting_structure": "a calculated one from the Alexandria database"}, "values": {"band_gap_eV": 1.2, "gap_type": "indirect", "valence_top_at": "zone-boundary point k = (0, 0, 0.5)", "conduction_bottom_at": "zone-boundary point k = (0.5, 0.5, −0.5)", "least_direct_gap_eV": 2.02, "least_direct_gap_at": "zone-boundary point k = (0, 0, 0.5)", "band_gap_with_spin_orbit_eV": 1.11, "least_direct_gap_with_spin_orbit_eV": 1.88}, "ground_state": {"method": "r²SCAN+rVV10", "program": "Our DFT code, and our DFT code for spin–orbit coupling", "energy_above_hull_meV_per_atom": 0, "band_gap_eV": 1.04, "band_gap_with_spin_orbit_eV": 0.96, "magnetic_order_without_4f_moments": "none"}, "notes_on_the_results": {"notes": ["The gap with spin–orbit coupling is HSE06's, less the 0.09 eV that the coupling takes from the gap in r²SCAN+rVV10 on this structure. That is only an estimate. The least direct gap with it is estimated in the same way. HSE06 itself wasn't run with the coupling, which the build that ran it can't add with 4f electrons in the core.", "The remaining notes are on the crystal's structure and ground state.", "The earlier builds can't add it with PAW files that hold 4f electrons in the core. The two runs' gaps are 0.96 eV with the coupling and 1.05 eV without it, and the gap that is given adds that change to the ground state's own."]}, "run_times": {"this_property": ["Our DFT code, HSE06 single point with band energies (12 atoms, 36 k-points, bands at 4 k-points): 3.3 min on 32 vCPUs (Intel Xeon)."]}}